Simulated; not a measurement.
{"formula": "CuAlS2", "space_group": "I-42d", "property": "an insulator's quasiparticle gap, as photoemission measures it", "method": {"name": "G₀W₀, starting from the crystal as relaxed in r²SCAN", "program": "dft", "settings": {"start": "PBE"}, "as_run": ["G₀W₀ from PBE, by the DFT code, on the structure that r²SCAN relaxed in the DFT code, with the screening's full dependence on frequency and without spin–orbit coupling or phonons."], "by_quantity": ["band gap, least direct gap: G₀W₀ from PBE"], "in_general": "One step of many-body perturbation theory corrects a starting functional's band edges for screened exchange and correlation. Excitons, phonons and spin–orbit coupling, which usually lower absorption edges, are left out. Started from r²SCAN it averaged 0.1 eV above 24 simple solids' measured gaps, and started from HSE06 0.3, scattering by 0.2. Those tests extrapolated the basis, where this calculation takes the DFT code's correction for it, and their errors needn't hold where compact d or f levels form a band edge. The DFT code calculates the quasiparticle levels. Our own scripts extrapolate them in k-points, apply the DFT code's correction for the incomplete basis, interpolate the corrections onto the crystal's denser bands, and for heavy atoms may estimate spin–orbit coupling from its effect in r²SCAN.", "caveats": ["One step of GW depends on its start. From PBE it usually leaves gaps too narrow, most with shallow filled d levels, or where it more than doubles PBE's gap."]}, "notes": ["G₀W₀ from PBE, by the DFT code, on the structure that r²SCAN relaxed in the DFT code, with the screening's full dependence on frequency and without spin–orbit coupling or phonons."], "caution": "Some of these results are doubtful; see the notes after them.", "structure": {"cell": {"a": 5.294, "c": 10.478}, "sites": [["Cu", "4a", 0, 0, 0], ["Al", "4b", 0, 0, 0.5], ["S", "8d", 0.2568, 0.25, 0.125]], "relaxed_in": "r²SCAN", "starting_structure": "a measured one from the Crystallography Open Database"}, "values": {"band_gap_by_G₀W₀_from_PBE_in_eV": 3.23, "least_direct_gap_by_G₀W₀_from_PBE_in_eV": 3.23, "excess_of_the_least_direct_gap_over_the_band_gap_by_G₀W₀_from_PBE_in_eV": 0}, "notes_on_the_results": {"notes": ["Band gap by G₀W₀: 3.23 eV, direct, at Γ.", "In PBE, G₀W₀'s two edge states lie 1.79 eV apart. With bare exact exchange in place of PBE's exchange and correlation they would lie 12.3 eV apart, so screening takes back 9.1 eV. The quasiparticles' weights Z are 0.71 at the top and 0.79 at the bottom.", "Convergence: 32 k-points, with the screening and the empty bands cut off at 100 eV, give an unconverged 2.70 eV between the final edge states. Extrapolating the mesh, from 16 and 32 points, changes that by +0.05 eV. The DFT code's own correction for the incomplete basis, taken from two further runs on that finer mesh, one without it and one with it and with the program's own choice of bands and screening cutoff, changes those states' separation by +0.49 eV. The numerical error is about ±0.25 eV, mostly from the basis. That error's share from the basis isn't measured for this crystal, but is taken as 40% of the correction, and at least 0.25 eV.", "The compact d levels of Cu converge very slowly with the basis in GW, so where they form a band edge, the gap rests on the DFT code's correction for that basis, and may be off by a few tenths of an eV. Spin–orbit coupling changes r²SCAN's gap by under 0.02 eV."], "on_the_method": {"caveats": ["The compact d levels of Cu converge very slowly with the basis in GW, so where they form a band edge, the gap rests on the DFT code's correction for that basis, and may be off by a few tenths of an eV.", "The numerical error is about ±0.25 eV, mostly from the basis. That error's share from the basis isn't measured for this crystal, but is taken as 40% of the correction, and at least 0.25 eV."], "uncertainty_of_the_calculation": {"band gap": "0.25 eV"}}}, "run_times": {"this_calculation": ["G₀W₀@PBE quasiparticle energies with their ground state, 2 runs (8 atoms, 367 bands, 100 eV screening cutoff): 37 s (16 k-points) and 2.5 min (32 k-points) on 4 vCPUs.", "G₀W₀@PBE quasiparticle energies without the basis correction, with their ground state (8 atoms, 32 k-points, 367 bands, 100 eV screening cutoff): 70 s on 4 vCPUs (Intel Xeon).", "G₀W₀@PBE quasiparticle energies with the basis correction, with their ground state (8 atoms, 32 k-points, 237 bands, 101 eV screening cutoff): 66 s on 4 vCPUs (Intel Xeon).", "r²SCAN single point with band energies, 2 runs (8 atoms, 75 k-points): 4 s (bands at 6 k-points) and 5 s (bands at 1 k-point) on 4 vCPUs.", "r²SCAN+SOC single point with band energies (8 atoms, 75 k-points, with a search for the band edges over many further k-points): 17 s on 16 vCPUs (AMD EPYC).", "Together these used 27 vCPU-minutes."]}}